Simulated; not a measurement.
{"formula": "La2VN3", "space_group": "Immm", "property": "magnetic ordering temperature, exchange couplings and magnons", "method": {"name": "r²SCAN linear response, with a classical Monte Carlo", "program": "The DFT code and UppASD 6.0.2"}, "notes": ["The spins are turned slightly, with all the electrons free to relax, and the energy is mapped on E = −Σ J e·e over pairs of unit vectors, so a positive J favours parallel spins.", "The model leaves out anisotropy, which can hold a collinear order against a small gain.", "The Curie–Weiss temperature is much rougher than an ordering temperature, and can have the wrong sign where couplings compete.", "A coupling's neighbours are the number of such pairs that an atom of its first site has, on average.", "The remaining notes are on the crystal's structure and ground state.", "r²SCAN can give a metal moments that are too large, or that the real one lacks, and can choose the wrong order."], "caution": "Some of these results are doubtful; see the notes after them.", "values": {"neel_temperature_K": null, "mean_field_temperature_K": null, "curie_weiss_temperature_K": -79, "model_keeps_the_order": false, "magnon_bandwidth_meV": null, "mean_spins_with_what_they_induce_μB": {"V": 0.4}, "chief_couplings": [{"pair": "V–V", "distance_Å": 3.63, "neighbours": 2, "spins": "opposed", "J_meV": -16.0}, {"pair": "V–V", "distance_Å": 3.92, "neighbours": 2, "spins": "parallel", "J_meV": 17.3}, {"pair": "V–V", "distance_Å": 5.35, "neighbours": 4, "spins": "opposed", "J_meV": -4.0}, {"pair": "V–V", "distance_Å": 6.98, "neighbours": 8, "spins": "half opposed", "J_meV": 0.04}, {"pair": "V–V", "distance_Å": 7.27, "neighbours": 2, "spins": "parallel", "J_meV": -8.9}, {"pair": "V–V", "distance_Å": 7.84, "neighbours": 2, "spins": "parallel", "J_meV": 1.6}, {"pair": "V–V", "distance_Å": 8.26, "neighbours": 4, "spins": "parallel", "J_meV": 2.4}, {"pair": "V–V", "distance_Å": 10.9, "neighbours": 2, "spins": "opposed", "J_meV": 1.7}]}, "structure": {"cell": {"a": 3.634, "b": 3.921, "c": 12.886}, "sites": [["La", "4i", 0, 0, 0.3548], ["V", "2a", 0, 0, 0], ["N", "2d", 0.5, 0, 0.5], ["N", "4i", 0, 0, 0.1524]], "relaxed_in": "r²SCAN", "starting_structure": "a calculated one, made by putting other elements into a structure from the Materials Project or the Crystallography Open Database and relaxing it with the learned potential PET-OMat"}, "ground_state": {"method": "r²SCAN", "program": "dft", "energy_above_hull_meV_per_atom": 62, "magnetic_order": "antiferromagnetic"}, "notes_on_the_results": {"notes": ["In this calculation it is a metal.", "All of one atom's couplings add up to: V +68.3 meV. In such a sum each counts as positive where it favours this order. The model fades them out between 12 and 24 Å, and each sum is of the faded ones, though the chief couplings are given whole. In the model, parallel spins lie 44 meV per spin above this order, with the structure held.", "Cooled in UppASD, the model ends in a spiral or canted state, 3.5 meV per spin below this order. That gain is 9.3% of the cooled state's energy. In that state the V–V pairs at 7.27 Å that are parallel in this order have a mean cosine of +0.17, and the V–V pairs at 15.06 Å that are parallel in this order have a mean cosine of −0.94.", "In a classical Monte Carlo (UppASD) the cooled state orders at 123 K, against 290 K in mean field. Since that state isn't the collinear order that was calculated, neither of its temperatures is given as a value. Couplings from small turns may not hold so far from the calculated order, so they suggest only that turning some spins would lower it. In one direction its order has next to no stiffness, since its layers or chains are hardly coupled or since couplings cancel, and a lone layer or chain of such spins never quite orders. So the Monte Carlo's figure is only an estimate: the temperature at which the order spreads across the finite sample that was simulated, or across one of its layers. Whether and where the real crystal orders would depend on its anisotropy and on quantum fluctuations, which are left out.", "The response is on a k-mesh of 588 points, with a smearing of 0.1 eV.", "A metal's distant couplings converge slowly. In our test on 142 metals of up to 16 atoms, by the force theorem, a k-mesh 1.5 times as fine, with the couplings faded out by 36 Å, changed the mean-field temperature by a median 1%. It changed those stiffnesses and magnon speeds that we would give as values by a median 3%, and one in ten by over 14%, and it reversed the order's stability against small turns in 9 of the metals.", "The remaining notes are on the crystal's structure and ground state.", "The crystal lies 62 meV per atom above another structure of this formula, one built by analogy with a form of Sr₂VN₃, in space group C2/c.", "The ground state's bands, in r²SCAN, touch or overlap only slightly, and that functional can close a real gap."]}, "run_times": {"this_property": ["r²SCAN single point (12 atoms, 96 k-points, spin-polarised, light settings): 18 s on 4 vCPUs (Intel Xeon).", "r²SCAN single point with exchange couplings (12 atoms, 588 k-points, spin-polarised): 4.7 min on 8 vCPUs (AMD EPYC).", "UppASD, classical Heisenberg Monte Carlo temperature scan with the model's ground state (2 spins and 638 couplings per cell, supercells of some thousands of spins): 6.5 min on 2 vCPUs (AMD EPYC).", "Together these used 51 vCPU-minutes."]}}